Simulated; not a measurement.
{"series": "A free film of ZrO2 with faces that come from the fluorite cube's {100}, 6 layers of cations thick, at its crystal's own lattice, with 2 × (O replaced by 2 F) on each face of the cell", "what_changes": "the phase and its face", "about": "These values are gathered from the members' own records, and the series may have further members that aren't given here. A pair of members is compared in the methods that have both. The methods disagree on it if two put it in opposite orders, each by more than any stated margin, and it's otherwise too close to tell if one is within that margin. Signs are counted likewise. A percentage is null where the mean size is within the margin. Agreement between methods doesn't show that they're right.", "quantities": [{"quantity": "the mean surface energy of its two faces, against free HF and H2O at 0 K, in J/m²", "methods_and_checks": ["Single points, in VASP unless another code is named, on r²SCAN+rVV10 structures that the learned potential PET-MAD searched, at 0 K with static nuclei. One-shot HSE06 is HSE06's energy and levels on r²SCAN+rVV10's orbitals, without self-consistency. It hasn't been checked against measurements. A search with twice the effort, from another seed, found a lower form, by over 0.02 J/m², in 3 of 34 films with an ending or moved ions that keep their phase. The largest gain was 0.09 J/m², or 8% of their mean surface energy. The records give the forms so found, but a film with no such start may have missed as much."], "members": [{"member": "antipolar orthorhombic (Pbca), (100)", "note": "It lies on another cut of the crystal than the one that breaks the fewest bonds, on which it ended higher or left its phase. Like films may lie on either cut, and a difference between them can be mainly due to that. The bare film that its change counts from lies on another cut of the crystal, so that change includes rearranging the film from one cut to the other. The bare film that its change counts from is only metastable, 0.33 J/m² over one that has left the phase, in r²SCAN+rVV10.", "r²SCAN+rVV10": -1.278, "r²SCAN": -1.422, "PBEsol": -1.178, "LDA": -1.335, "one-shot HSE06": -1.286, "HSE06": -1.292}, {"member": "monoclinic (P2₁/c), (001)", "r²SCAN+rVV10": -0.972, "r²SCAN": -1.098, "PBEsol": -0.912, "LDA": -1.038, "one-shot HSE06": -0.968, "HSE06": -0.974}, {"member": "monoclinic (P2₁/c), (010)", "r²SCAN+rVV10": -1.077, "r²SCAN": -1.211, "PBEsol": -1.025, "LDA": -1.141, "one-shot HSE06": -1.088, "HSE06": -1.094}, {"member": "monoclinic (P2₁/c), (100)", "note": "It lies on another cut of the crystal than the one that breaks the fewest bonds, on which it ended higher or left its phase. Like films may lie on either cut, and a difference between them can be mainly due to that. The bare film that its change counts from lies on another cut of the crystal, so that change includes rearranging the film from one cut to the other.", "r²SCAN+rVV10": -1.324, "r²SCAN": -1.462, "PBEsol": -1.225, "LDA": -1.359, "one-shot HSE06": -1.343, "HSE06": -1.348}, {"member": "polar orthorhombic (Pca2₁), (001)", "note": "It has left its phase, as it was cut, and its middle fits the monoclinic (P2₁/c) crystal."}, {"member": "polar orthorhombic (Pca2₁), (010)", "note": "It lies on another cut of the crystal than the one that breaks the fewest bonds, on which it ended higher or left its phase. Like films may lie on either cut, and a difference between them can be mainly due to that. The bare film that its change counts from lies on another cut of the crystal, so that change includes rearranging the film from one cut to the other. The bare film that its change counts from is only metastable, 0.37 J/m² over one that has left the phase, in r²SCAN+rVV10.", "r²SCAN+rVV10": -1.31, "r²SCAN": -1.449, "PBEsol": -1.201, "LDA": -1.354, "one-shot HSE06": -1.306, "HSE06": -1.311}, {"member": "polar orthorhombic (Pca2₁), (100)", "note": "The bare film that its change counts from is only metastable, 0.03 J/m² over one that has left the phase, in r²SCAN+rVV10.", "r²SCAN+rVV10": -1.098, "r²SCAN": -1.239, "PBEsol": -1.035, "LDA": -1.159, "one-shot HSE06": -1.099, "HSE06": -1.105}, {"member": "tetragonal (P4₂/nmc), (001)", "note": "A film that we count as having left this phase is 0.38 J/m² lower in r²SCAN+rVV10. Any faces with which it leaves its phase are passed over, so its faces needn't be those that it has at other thicknesses. The bare film that its change counts from is only metastable, 0.03 J/m² over one that has left the phase, in r²SCAN+rVV10.", "r²SCAN+rVV10": -0.889, "r²SCAN": -1.017, "PBEsol": -0.814, "LDA": -1.042, "one-shot HSE06": -0.855, "HSE06": -0.862}, {"member": "tetragonal (P4₂/nmc), (110)", "note": "A film that we count as having left this phase is 0.14 J/m² lower in r²SCAN+rVV10. Any faces with which it leaves its phase are passed over, so its faces needn't be those that it has at other thicknesses. The bare film that its change counts from is only metastable, 0.54 J/m² over one that has left the phase, in r²SCAN+rVV10.", "r²SCAN+rVV10": -1.321, "r²SCAN": -1.47, "PBEsol": -1.233, "LDA": -1.383, "one-shot HSE06": -1.355, "HSE06": -1.357}], "agreement": {"margin": 0.02, "all methods": {"on_each_member's_sign": {"agree": 8, "disagree": 0}, "on_each_pair's_order": {"agree": 22, "disagree": 0, "too_close_to_tell": 6}}, "r²SCAN against r²SCAN+rVV10": {"on_each_member's_sign": {"agree": 8, "disagree": 0}, "on_each_pair's_order": {"agree": 25, "disagree": 0, "too_close_to_tell": 3}, "mean_difference": -0.137, "mean_absolute_difference_as_percent_of_the_mean_size": 11.9, "mean_absolute_difference_in_changes_between_members_as_percent_of_their_mean_size": 4.6}, "PBEsol against r²SCAN+rVV10": {"on_each_member's_sign": {"agree": 8, "disagree": 0}, "on_each_pair's_order": {"agree": 24, "disagree": 0, "too_close_to_tell": 4}, "mean_difference": 0.0808, "mean_absolute_difference_as_percent_of_the_mean_size": 7.0, "mean_absolute_difference_in_changes_between_members_as_percent_of_their_mean_size": 12.7}, "LDA against r²SCAN+rVV10": {"on_each_member's_sign": {"agree": 8, "disagree": 0}, "on_each_pair's_order": {"agree": 22, "disagree": 0, "too_close_to_tell": 6}, "mean_difference": -0.0678, "mean_absolute_difference_as_percent_of_the_mean_size": 5.8, "mean_absolute_difference_in_changes_between_members_as_percent_of_their_mean_size": 16.9}, "one-shot HSE06 against r²SCAN+rVV10": {"on_each_member's_sign": {"agree": 8, "disagree": 0}, "on_each_pair's_order": {"agree": 23, "disagree": 0, "too_close_to_tell": 5}, "mean_difference": -0.00387, "mean_absolute_difference_as_percent_of_the_mean_size": 1.2, "mean_absolute_difference_in_changes_between_members_as_percent_of_their_mean_size": 11.3}, "HSE06 against r²SCAN+rVV10": {"on_each_member's_sign": {"agree": 8, "disagree": 0}, "on_each_pair's_order": {"agree": 23, "disagree": 0, "too_close_to_tell": 5}, "mean_difference": -0.00925, "mean_absolute_difference_as_percent_of_the_mean_size": 1.4, "mean_absolute_difference_in_changes_between_members_as_percent_of_their_mean_size": 10.7}}}, {"quantity": "the film's energy over the compound's usual crystal, against free HF and H2O at 0 K, in meV per cation", "methods_and_checks": ["Single points, in VASP unless another code is named, on r²SCAN+rVV10 structures that the learned potential PET-MAD searched, at 0 K with static nuclei. One-shot HSE06 is HSE06's energy and levels on r²SCAN+rVV10's orbitals, without self-consistency. It hasn't been checked against measurements. A search with twice the effort, from another seed, found a lower form, by over 0.02 J/m², in 3 of 34 films with an ending or moved ions that keep their phase. The largest gain was 0.09 J/m², or 8% of their mean surface energy. The records give the forms so found, but a film with no such start may have missed as much."], "members": [{"member": "antipolar orthorhombic (Pbca), (100)", "note": "It lies on another cut of the crystal than the one that breaks the fewest bonds, on which it ended higher or left its phase. Like films may lie on either cut, and a difference between them can be mainly due to that. The bare film that its change counts from lies on another cut of the crystal, so that change includes rearranging the film from one cut to the other. The bare film that its change counts from is only metastable, 0.33 J/m² over one that has left the phase, in r²SCAN+rVV10.", "r²SCAN+rVV10": -334.8, "r²SCAN": -356.2, "PBEsol": -286.9, "LDA": -345.3, "one-shot HSE06": -303.6, "HSE06": -304.5}, {"member": "monoclinic (P2₁/c), (001)", "r²SCAN+rVV10": -271.3, "r²SCAN": -306.6, "PBEsol": -254.8, "LDA": -289.9, "one-shot HSE06": -270.5, "HSE06": -271.9}, {"member": "monoclinic (P2₁/c), (010)", "r²SCAN+rVV10": -300.3, "r²SCAN": -337.6, "PBEsol": -285.7, "LDA": -318.1, "one-shot HSE06": -303.2, "HSE06": -305.1}, {"member": "monoclinic (P2₁/c), (100)", "note": "It lies on another cut of the crystal than the one that breaks the fewest bonds, on which it ended higher or left its phase. Like films may lie on either cut, and a difference between them can be mainly due to that. The bare film that its change counts from lies on another cut of the crystal, so that change includes rearranging the film from one cut to the other.", "r²SCAN+rVV10": -381.5, "r²SCAN": -421.3, "PBEsol": -352.9, "LDA": -391.6, "one-shot HSE06": -386.8, "HSE06": -388.3}, {"member": "polar orthorhombic (Pca2₁), (001)", "note": "It has left its phase, as it was cut, and its middle fits the monoclinic (P2₁/c) crystal.", "r²SCAN+rVV10": -359.2, "r²SCAN": -391.6, "PBEsol": -334.7, "LDA": -397.8, "one-shot HSE06": -365.5, "HSE06": -366.8}, {"member": "polar orthorhombic (Pca2₁), (010)", "note": "It lies on another cut of the crystal than the one that breaks the fewest bonds, on which it ended higher or left its phase. Like films may lie on either cut, and a difference between them can be mainly due to that. The bare film that its change counts from lies on another cut of the crystal, so that change includes rearranging the film from one cut to the other. The bare film that its change counts from is only metastable, 0.37 J/m² over one that has left the phase, in r²SCAN+rVV10.", "r²SCAN+rVV10": -330.5, "r²SCAN": -354.3, "PBEsol": -282.6, "LDA": -337.6, "one-shot HSE06": -302.0, "HSE06": -303.0}, {"member": "polar orthorhombic (Pca2₁), (100)", "note": "The bare film that its change counts from is only metastable, 0.03 J/m² over one that has left the phase, in r²SCAN+rVV10.", "r²SCAN+rVV10": -259.3, "r²SCAN": -281.8, "PBEsol": -224.8, "LDA": -270.2, "one-shot HSE06": -231.9, "HSE06": -233.2}, {"member": "tetragonal (P4₂/nmc), (001)", "note": "A film that we count as having left this phase is 0.38 J/m² lower in r²SCAN+rVV10. Any faces with which it leaves its phase are passed over, so its faces needn't be those that it has at other thicknesses. The bare film that its change counts from is only metastable, 0.03 J/m² over one that has left the phase, in r²SCAN+rVV10.", "r²SCAN+rVV10": -178.2, "r²SCAN": -193.7, "PBEsol": -140.1, "LDA": -225.3, "one-shot HSE06": -133.1, "HSE06": -136.5}, {"member": "tetragonal (P4₂/nmc), (110)", "note": "A film that we count as having left this phase is 0.14 J/m² lower in r²SCAN+rVV10. Any faces with which it leaves its phase are passed over, so its faces needn't be those that it has at other thicknesses. The bare film that its change counts from is only metastable, 0.54 J/m² over one that has left the phase, in r²SCAN+rVV10.", "r²SCAN+rVV10": -302.7, "r²SCAN": -324.9, "PBEsol": -260.6, "LDA": -325.8, "one-shot HSE06": -276.4, "HSE06": -278.2}], "agreement": {"margin": 3.0, "all methods": {"on_each_member's_sign": {"agree": 9, "disagree": 0}, "on_each_pair's_order": {"agree": 31, "disagree": 3, "too_close_to_tell": 2}}, "r²SCAN against r²SCAN+rVV10": {"on_each_member's_sign": {"agree": 9, "disagree": 0}, "on_each_pair's_order": {"agree": 34, "disagree": 0, "too_close_to_tell": 2}, "mean_difference": -27.8, "mean_absolute_difference_as_percent_of_the_mean_size": 9.2, "mean_absolute_difference_in_changes_between_members_as_percent_of_their_mean_size": 14.3}, "PBEsol against r²SCAN+rVV10": {"on_each_member's_sign": {"agree": 9, "disagree": 0}, "on_each_pair's_order": {"agree": 33, "disagree": 1, "too_close_to_tell": 2}, "mean_difference": 32.7, "mean_absolute_difference_as_percent_of_the_mean_size": 10.8, "mean_absolute_difference_in_changes_between_members_as_percent_of_their_mean_size": 21.4}, "LDA against r²SCAN+rVV10": {"on_each_member's_sign": {"agree": 9, "disagree": 0}, "on_each_pair's_order": {"agree": 34, "disagree": 1, "too_close_to_tell": 1}, "mean_difference": -20.4, "mean_absolute_difference_as_percent_of_the_mean_size": 6.8, "mean_absolute_difference_in_changes_between_members_as_percent_of_their_mean_size": 21.9}, "one-shot HSE06 against r²SCAN+rVV10": {"on_each_member's_sign": {"agree": 9, "disagree": 0}, "on_each_pair's_order": {"agree": 32, "disagree": 0, "too_close_to_tell": 4}, "mean_difference": 16.1, "mean_absolute_difference_as_percent_of_the_mean_size": 6.4, "mean_absolute_difference_in_changes_between_members_as_percent_of_their_mean_size": 31.8}, "HSE06 against r²SCAN+rVV10": {"on_each_member's_sign": {"agree": 9, "disagree": 0}, "on_each_pair's_order": {"agree": 32, "disagree": 0, "too_close_to_tell": 4}, "mean_difference": 14.5, "mean_absolute_difference_as_percent_of_the_mean_size": 6.3, "mean_absolute_difference_in_changes_between_members_as_percent_of_their_mean_size": 31.5}}}, {"quantity": "the film's gap, in eV", "methods_and_checks": ["Single points, in VASP unless another code is named, on r²SCAN+rVV10 structures that the learned potential PET-MAD searched, at 0 K with static nuclei. One-shot HSE06 is HSE06's energy and levels on r²SCAN+rVV10's orbitals, without self-consistency. The crystals' ionisation energies in HSE06, one-shot or self-consistent, against 9 from photoemission on oxides and GaN: 7% off on average (our mark is 10%), and 3 are too large in size; the changes between them are 71% off (mark 50%), and 24 of 27 go the right way. This missed our marks. A search with twice the effort, from another seed, found a lower form, by over 0.02 J/m², in 3 of 34 films with an ending or moved ions that keep their phase. The largest gain was 0.09 J/m², or 8% of their mean surface energy. The records give the forms so found, but a film with no such start may have missed as much. One-shot gaps are wider than self-consistent ones by 10% in TiO2, 32% in CeO2, and within 5% of them in our other compounds that had both."], "members": [{"member": "antipolar orthorhombic (Pbca), (100)", "note": "It lies on another cut of the crystal than the one that breaks the fewest bonds, on which it ended higher or left its phase. Like films may lie on either cut, and a difference between them can be mainly due to that. The bare film that its change counts from lies on another cut of the crystal, so that change includes rearranging the film from one cut to the other. The bare film that its change counts from is only metastable, 0.33 J/m² over one that has left the phase, in r²SCAN+rVV10.", "r²SCAN+rVV10": 4.4, "one-shot HSE06": 5.64, "HSE06": 5.55}, {"member": "monoclinic (P2₁/c), (001)", "r²SCAN+rVV10": 4.3, "one-shot HSE06": 5.5, "HSE06": 5.41}, {"member": "monoclinic (P2₁/c), (010)", "r²SCAN+rVV10": 4.32, "one-shot HSE06": 5.49, "HSE06": 5.4}, {"member": "monoclinic (P2₁/c), (100)", "note": "It lies on another cut of the crystal than the one that breaks the fewest bonds, on which it ended higher or left its phase. Like films may lie on either cut, and a difference between them can be mainly due to that. The bare film that its change counts from lies on another cut of the crystal, so that change includes rearranging the film from one cut to the other.", "r²SCAN+rVV10": 4.24, "one-shot HSE06": 5.43, "HSE06": 5.33}, {"member": "polar orthorhombic (Pca2₁), (001)", "note": "It has left its phase, as it was cut, and its middle fits the monoclinic (P2₁/c) crystal.", "r²SCAN+rVV10": 4.46, "one-shot HSE06": 5.67, "HSE06": 5.58}, {"member": "polar orthorhombic (Pca2₁), (010)", "note": "It lies on another cut of the crystal than the one that breaks the fewest bonds, on which it ended higher or left its phase. Like films may lie on either cut, and a difference between them can be mainly due to that. The bare film that its change counts from lies on another cut of the crystal, so that change includes rearranging the film from one cut to the other. The bare film that its change counts from is only metastable, 0.37 J/m² over one that has left the phase, in r²SCAN+rVV10.", "r²SCAN+rVV10": 4.46, "one-shot HSE06": 5.72, "HSE06": 5.61}, {"member": "polar orthorhombic (Pca2₁), (100)", "note": "The bare film that its change counts from is only metastable, 0.03 J/m² over one that has left the phase, in r²SCAN+rVV10.", "r²SCAN+rVV10": 4.54, "one-shot HSE06": 5.76, "HSE06": 5.67}, {"member": "tetragonal (P4₂/nmc), (001)", "note": "A film that we count as having left this phase is 0.38 J/m² lower in r²SCAN+rVV10. Any faces with which it leaves its phase are passed over, so its faces needn't be those that it has at other thicknesses. The bare film that its change counts from is only metastable, 0.03 J/m² over one that has left the phase, in r²SCAN+rVV10.", "r²SCAN+rVV10": 4.44, "one-shot HSE06": 5.75, "HSE06": 5.6}, {"member": "tetragonal (P4₂/nmc), (110)", "note": "A film that we count as having left this phase is 0.14 J/m² lower in r²SCAN+rVV10. Any faces with which it leaves its phase are passed over, so its faces needn't be those that it has at other thicknesses. The bare film that its change counts from is only metastable, 0.54 J/m² over one that has left the phase, in r²SCAN+rVV10.", "r²SCAN+rVV10": 4.61, "one-shot HSE06": 5.87, "HSE06": 5.76}], "agreement": {"margin": 0.05, "all methods": {"on_each_member's_sign": {"agree": 9, "disagree": 0}, "on_each_pair's_order": {"agree": 28, "disagree": 0, "too_close_to_tell": 8}}, "one-shot HSE06 against r²SCAN+rVV10": {"on_each_member's_sign": {"agree": 9, "disagree": 0}, "on_each_pair's_order": {"agree": 28, "disagree": 0, "too_close_to_tell": 8}, "mean_difference": 1.23, "mean_absolute_difference_as_percent_of_the_mean_size": 27.8, "mean_absolute_difference_in_changes_between_members_as_percent_of_their_mean_size": 36.2}, "HSE06 against r²SCAN+rVV10": {"on_each_member's_sign": {"agree": 9, "disagree": 0}, "on_each_pair's_order": {"agree": 30, "disagree": 0, "too_close_to_tell": 6}, "mean_difference": 1.13, "mean_absolute_difference_as_percent_of_the_mean_size": 25.5, "mean_absolute_difference_in_changes_between_members_as_percent_of_their_mean_size": 24.0}}}, {"quantity": "the crystal's ionisation energy through the film's faces, as their mean, in eV", "methods_and_checks": ["Single points, in VASP unless another code is named, on r²SCAN+rVV10 structures that the learned potential PET-MAD searched, at 0 K with static nuclei. One-shot HSE06 is HSE06's energy and levels on r²SCAN+rVV10's orbitals, without self-consistency. The crystals' ionisation energies in HSE06, one-shot or self-consistent, against 9 from photoemission on oxides and GaN: 7% off on average (our mark is 10%), and 3 are too large in size; the changes between them are 71% off (mark 50%), and 24 of 27 go the right way. This missed our marks. A search with twice the effort, from another seed, found a lower form, by over 0.02 J/m², in 3 of 34 films with an ending or moved ions that keep their phase. The largest gain was 0.09 J/m², or 8% of their mean surface energy. The records give the forms so found, but a film with no such start may have missed as much. One-shot gaps are wider than self-consistent ones by 10% in TiO2, 32% in CeO2, and within 5% of them in our other compounds that had both."], "members": [{"member": "antipolar orthorhombic (Pbca), (100)", "note": "It lies on another cut of the crystal than the one that breaks the fewest bonds, on which it ended higher or left its phase. Like films may lie on either cut, and a difference between them can be mainly due to that. The bare film that its change counts from lies on another cut of the crystal, so that change includes rearranging the film from one cut to the other. The bare film that its change counts from is only metastable, 0.33 J/m² over one that has left the phase, in r²SCAN+rVV10.", "r²SCAN+rVV10": 8.27, "one-shot HSE06": 9.02, "HSE06": 9.07}, {"member": "monoclinic (P2₁/c), (001)", "r²SCAN+rVV10": 9.33, "one-shot HSE06": 10.06, "HSE06": 10.17}, {"member": "monoclinic (P2₁/c), (010)", "r²SCAN+rVV10": 9.04, "one-shot HSE06": 9.77, "HSE06": 9.87}, {"member": "monoclinic (P2₁/c), (100)", "note": "It lies on another cut of the crystal than the one that breaks the fewest bonds, on which it ended higher or left its phase. Like films may lie on either cut, and a difference between them can be mainly due to that. The bare film that its change counts from lies on another cut of the crystal, so that change includes rearranging the film from one cut to the other.", "r²SCAN+rVV10": 7.96, "one-shot HSE06": 8.7, "HSE06": 8.71}, {"member": "polar orthorhombic (Pca2₁), (001)", "note": "It has left its phase, as it was cut, and its middle fits the monoclinic (P2₁/c) crystal."}, {"member": "polar orthorhombic (Pca2₁), (010)", "note": "It lies on another cut of the crystal than the one that breaks the fewest bonds, on which it ended higher or left its phase. Like films may lie on either cut, and a difference between them can be mainly due to that. The bare film that its change counts from lies on another cut of the crystal, so that change includes rearranging the film from one cut to the other. The bare film that its change counts from is only metastable, 0.37 J/m² over one that has left the phase, in r²SCAN+rVV10.", "r²SCAN+rVV10": 8.08, "one-shot HSE06": 8.83, "HSE06": 8.88}, {"member": "polar orthorhombic (Pca2₁), (100)", "note": "The bare film that its change counts from is only metastable, 0.03 J/m² over one that has left the phase, in r²SCAN+rVV10.", "r²SCAN+rVV10": 9.37, "one-shot HSE06": 10.12, "HSE06": 10.24}, {"member": "tetragonal (P4₂/nmc), (001)", "note": "A film that we count as having left this phase is 0.38 J/m² lower in r²SCAN+rVV10. Any faces with which it leaves its phase are passed over, so its faces needn't be those that it has at other thicknesses. The bare film that its change counts from is only metastable, 0.03 J/m² over one that has left the phase, in r²SCAN+rVV10.", "r²SCAN+rVV10": 8.65, "one-shot HSE06": 9.37, "HSE06": 9.45}, {"member": "tetragonal (P4₂/nmc), (110)", "note": "A film that we count as having left this phase is 0.14 J/m² lower in r²SCAN+rVV10. Any faces with which it leaves its phase are passed over, so its faces needn't be those that it has at other thicknesses. The bare film that its change counts from is only metastable, 0.54 J/m² over one that has left the phase, in r²SCAN+rVV10.", "r²SCAN+rVV10": 8.24, "one-shot HSE06": 8.97, "HSE06": 9.01}], "agreement": {"margin": 0.05, "all methods": {"on_each_member's_sign": {"agree": 8, "disagree": 0}, "on_each_pair's_order": {"agree": 26, "disagree": 0, "too_close_to_tell": 2}}, "one-shot HSE06 against r²SCAN+rVV10": {"on_each_member's_sign": {"agree": 8, "disagree": 0}, "on_each_pair's_order": {"agree": 26, "disagree": 0, "too_close_to_tell": 2}, "mean_difference": 0.737, "mean_absolute_difference_as_percent_of_the_mean_size": 8.6, "mean_absolute_difference_in_changes_between_members_as_percent_of_their_mean_size": 2.0}, "HSE06 against r²SCAN+rVV10": {"on_each_member's_sign": {"agree": 8, "disagree": 0}, "on_each_pair's_order": {"agree": 26, "disagree": 0, "too_close_to_tell": 2}, "mean_difference": 0.808, "mean_absolute_difference_as_percent_of_the_mean_size": 9.4, "mean_absolute_difference_in_changes_between_members_as_percent_of_their_mean_size": 6.8}}}, {"quantity": "the energy of the change from the bare film, against free HF and H2O at 0 K, in eV for each (O replaced by 2 F)", "methods_and_checks": ["Single points, in VASP unless another code is named, on r²SCAN+rVV10 structures that the learned potential PET-MAD searched, at 0 K with static nuclei. One-shot HSE06 is HSE06's energy and levels on r²SCAN+rVV10's orbitals, without self-consistency. It hasn't been checked against measurements. A search with twice the effort, from another seed, found a lower form, by over 0.02 J/m², in 3 of 34 films with an ending or moved ions that keep their phase. The largest gain was 0.09 J/m², or 8% of their mean surface energy. The records give the forms so found, but a film with no such start may have missed as much."], "members": [{"member": "antipolar orthorhombic (Pbca), (100)", "note": "It lies on another cut of the crystal than the one that breaks the fewest bonds, on which it ended higher or left its phase. Like films may lie on either cut, and a difference between them can be mainly due to that. The bare film that its change counts from lies on another cut of the crystal, so that change includes rearranging the film from one cut to the other. The bare film that its change counts from is only metastable, 0.33 J/m² over one that has left the phase, in r²SCAN+rVV10.", "r²SCAN+rVV10": -2.836, "r²SCAN": -2.756, "PBEsol": -2.425, "LDA": -2.743, "one-shot HSE06": -2.54, "HSE06": -2.542}, {"member": "monoclinic (P2₁/c), (001)", "r²SCAN+rVV10": -2.343, "r²SCAN": -2.243, "PBEsol": -2.06, "LDA": -2.411, "one-shot HSE06": -2.048, "HSE06": -2.053}, {"member": "monoclinic (P2₁/c), (010)", "r²SCAN+rVV10": -2.241, "r²SCAN": -2.173, "PBEsol": -1.97, "LDA": -2.276, "one-shot HSE06": -1.993, "HSE06": -1.999}, {"member": "monoclinic (P2₁/c), (100)", "note": "It lies on another cut of the crystal than the one that breaks the fewest bonds, on which it ended higher or left its phase. Like films may lie on either cut, and a difference between them can be mainly due to that. The bare film that its change counts from lies on another cut of the crystal, so that change includes rearranging the film from one cut to the other.", "r²SCAN+rVV10": -2.831, "r²SCAN": -2.76, "PBEsol": -2.439, "LDA": -2.746, "one-shot HSE06": -2.566, "HSE06": -2.569}, {"member": "polar orthorhombic (Pca2₁), (010)", "note": "It lies on another cut of the crystal than the one that breaks the fewest bonds, on which it ended higher or left its phase. Like films may lie on either cut, and a difference between them can be mainly due to that. The bare film that its change counts from lies on another cut of the crystal, so that change includes rearranging the film from one cut to the other. The bare film that its change counts from is only metastable, 0.37 J/m² over one that has left the phase, in r²SCAN+rVV10.", "r²SCAN+rVV10": -2.847, "r²SCAN": -2.771, "PBEsol": -2.435, "LDA": -2.747, "one-shot HSE06": -2.556, "HSE06": -2.558}, {"member": "polar orthorhombic (Pca2₁), (100)", "note": "The bare film that its change counts from is only metastable, 0.03 J/m² over one that has left the phase, in r²SCAN+rVV10.", "r²SCAN+rVV10": -2.301, "r²SCAN": -2.204, "PBEsol": -2.001, "LDA": -2.326, "one-shot HSE06": -1.985, "HSE06": -1.991}, {"member": "tetragonal (P4₂/nmc), (001)", "note": "A film that we count as having left this phase is 0.38 J/m² lower in r²SCAN+rVV10. Any faces with which it leaves its phase are passed over, so its faces needn't be those that it has at other thicknesses. The bare film that its change counts from is only metastable, 0.03 J/m² over one that has left the phase, in r²SCAN+rVV10.", "r²SCAN+rVV10": -2.047, "r²SCAN": -1.937, "PBEsol": -1.748, "LDA": -2.182, "one-shot HSE06": -1.713, "HSE06": -1.722}, {"member": "tetragonal (P4₂/nmc), (110)", "note": "A film that we count as having left this phase is 0.14 J/m² lower in r²SCAN+rVV10. Any faces with which it leaves its phase are passed over, so its faces needn't be those that it has at other thicknesses. The bare film that its change counts from is only metastable, 0.54 J/m² over one that has left the phase, in r²SCAN+rVV10.", "r²SCAN+rVV10": -2.855, "r²SCAN": -2.761, "PBEsol": -2.524, "LDA": -2.918, "one-shot HSE06": -2.593, "HSE06": -2.594}], "agreement": {"margin": 0.03, "all methods": {"on_each_member's_sign": {"agree": 8, "disagree": 0}, "on_each_pair's_order": {"agree": 21, "disagree": 0, "too_close_to_tell": 7}}, "r²SCAN against r²SCAN+rVV10": {"on_each_member's_sign": {"agree": 8, "disagree": 0}, "on_each_pair's_order": {"agree": 22, "disagree": 0, "too_close_to_tell": 6}, "mean_difference": 0.087, "mean_absolute_difference_as_percent_of_the_mean_size": 3.4, "mean_absolute_difference_in_changes_between_members_as_percent_of_their_mean_size": 4.8}, "PBEsol against r²SCAN+rVV10": {"on_each_member's_sign": {"agree": 8, "disagree": 0}, "on_each_pair's_order": {"agree": 22, "disagree": 0, "too_close_to_tell": 6}, "mean_difference": 0.337, "mean_absolute_difference_as_percent_of_the_mean_size": 13.3, "mean_absolute_difference_in_changes_between_members_as_percent_of_their_mean_size": 18.0}, "LDA against r²SCAN+rVV10": {"on_each_member's_sign": {"agree": 8, "disagree": 0}, "on_each_pair's_order": {"agree": 22, "disagree": 0, "too_close_to_tell": 6}, "mean_difference": -0.006, "mean_absolute_difference_as_percent_of_the_mean_size": 3.0, "mean_absolute_difference_in_changes_between_members_as_percent_of_their_mean_size": 26.9}, "one-shot HSE06 against r²SCAN+rVV10": {"on_each_member's_sign": {"agree": 8, "disagree": 0}, "on_each_pair's_order": {"agree": 21, "disagree": 0, "too_close_to_tell": 7}, "mean_difference": 0.288, "mean_absolute_difference_as_percent_of_the_mean_size": 11.4, "mean_absolute_difference_in_changes_between_members_as_percent_of_their_mean_size": 9.0}, "HSE06 against r²SCAN+rVV10": {"on_each_member's_sign": {"agree": 8, "disagree": 0}, "on_each_pair's_order": {"agree": 21, "disagree": 0, "too_close_to_tell": 7}, "mean_difference": 0.284, "mean_absolute_difference_as_percent_of_the_mean_size": 11.2, "mean_absolute_difference_in_changes_between_members_as_percent_of_their_mean_size": 8.6}}}, {"quantity": "the mean surface stress, in N/m", "methods_and_checks": ["Single points, in VASP unless another code is named, on r²SCAN+rVV10 structures that the learned potential PET-MAD searched, at 0 K with static nuclei. One-shot HSE06 is HSE06's energy and levels on r²SCAN+rVV10's orbitals, without self-consistency. It hasn't been checked against measurements. A search with twice the effort, from another seed, found a lower form, by over 0.02 J/m², in 3 of 34 films with an ending or moved ions that keep their phase. The largest gain was 0.09 J/m², or 8% of their mean surface energy. The records give the forms so found, but a film with no such start may have missed as much."], "members": [{"member": "antipolar orthorhombic (Pbca), (100)", "note": "It lies on another cut of the crystal than the one that breaks the fewest bonds, on which it ended higher or left its phase. Like films may lie on either cut, and a difference between them can be mainly due to that. The bare film that its change counts from lies on another cut of the crystal, so that change includes rearranging the film from one cut to the other. The bare film that its change counts from is only metastable, 0.33 J/m² over one that has left the phase, in r²SCAN+rVV10.", "r²SCAN+rVV10": 0.41}, {"member": "monoclinic (P2₁/c), (001)", "r²SCAN+rVV10": -0.38}, {"member": "monoclinic (P2₁/c), (010)", "r²SCAN+rVV10": -0.34}, {"member": "monoclinic (P2₁/c), (100)", "note": "It lies on another cut of the crystal than the one that breaks the fewest bonds, on which it ended higher or left its phase. Like films may lie on either cut, and a difference between them can be mainly due to that. The bare film that its change counts from lies on another cut of the crystal, so that change includes rearranging the film from one cut to the other.", "r²SCAN+rVV10": 0.73}, {"member": "polar orthorhombic (Pca2₁), (001)", "note": "It has left its phase, as it was cut, and its middle fits the monoclinic (P2₁/c) crystal."}, {"member": "polar orthorhombic (Pca2₁), (010)", "note": "It lies on another cut of the crystal than the one that breaks the fewest bonds, on which it ended higher or left its phase. Like films may lie on either cut, and a difference between them can be mainly due to that. The bare film that its change counts from lies on another cut of the crystal, so that change includes rearranging the film from one cut to the other. The bare film that its change counts from is only metastable, 0.37 J/m² over one that has left the phase, in r²SCAN+rVV10.", "r²SCAN+rVV10": 0.66}, {"member": "polar orthorhombic (Pca2₁), (100)", "note": "The bare film that its change counts from is only metastable, 0.03 J/m² over one that has left the phase, in r²SCAN+rVV10.", "r²SCAN+rVV10": -0.01}, {"member": "tetragonal (P4₂/nmc), (001)", "note": "A film that we count as having left this phase is 0.38 J/m² lower in r²SCAN+rVV10. Any faces with which it leaves its phase are passed over, so its faces needn't be those that it has at other thicknesses. The bare film that its change counts from is only metastable, 0.03 J/m² over one that has left the phase, in r²SCAN+rVV10.", "r²SCAN+rVV10": -3.38}, {"member": "tetragonal (P4₂/nmc), (110)", "note": "A film that we count as having left this phase is 0.14 J/m² lower in r²SCAN+rVV10. Any faces with which it leaves its phase are passed over, so its faces needn't be those that it has at other thicknesses. The bare film that its change counts from is only metastable, 0.54 J/m² over one that has left the phase, in r²SCAN+rVV10.", "r²SCAN+rVV10": -1.58}]}, {"quantity": "the polar shift in the film's middle, as a percentage of the crystal's", "methods_and_checks": ["Single points, in VASP unless another code is named, on r²SCAN+rVV10 structures that the learned potential PET-MAD searched, at 0 K with static nuclei. One-shot HSE06 is HSE06's energy and levels on r²SCAN+rVV10's orbitals, without self-consistency. It hasn't been checked against measurements. A search with twice the effort, from another seed, found a lower form, by over 0.02 J/m², in 3 of 34 films with an ending or moved ions that keep their phase. The largest gain was 0.09 J/m², or 8% of their mean surface energy. The records give the forms so found, but a film with no such start may have missed as much."], "members": [{"member": "polar orthorhombic (Pca2₁), (001)", "note": "It has left its phase, as it was cut, and its middle fits the monoclinic (P2₁/c) crystal."}, {"member": "polar orthorhombic (Pca2₁), (010)", "note": "It lies on another cut of the crystal than the one that breaks the fewest bonds, on which it ended higher or left its phase. Like films may lie on either cut, and a difference between them can be mainly due to that. The bare film that its change counts from lies on another cut of the crystal, so that change includes rearranging the film from one cut to the other. The bare film that its change counts from is only metastable, 0.37 J/m² over one that has left the phase, in r²SCAN+rVV10.", "r²SCAN+rVV10": 97.0}, {"member": "polar orthorhombic (Pca2₁), (100)", "note": "The bare film that its change counts from is only metastable, 0.03 J/m² over one that has left the phase, in r²SCAN+rVV10.", "r²SCAN+rVV10": 101.0}]}]}